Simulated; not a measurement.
{"reaction": "BCl2(SMe) → BCl2 + SMe", "what": "Loss of SMe from dichloro(methanethiolato)borane as a radical, in the gas", "ligands": {"SMe": "methanethiolato"}, "about": "Each species is calculated as one uncharged molecule in vacuum, in its lowest form found, whatever its form in a real solid, liquid or vapour. Molecules are chosen to fill series, and some have never been made.", "series": ["Loss of SMe from MCl2(SMe) as a radical, in the gas", "Loss of X from BCl2X as a radical, in the gas", "Loss of SMe from B(SMe)Z2 as a radical, in the gas"], "method": {"program": "The DFT code, in Gaussian basis sets, with all electrons and scalar relativity (X2C).", "structures": "Shapes, conformers and spins were searched with the learned potential OrbMol-v2. The lowest few of each spin were then relaxed in PBE0-D3(BJ), which also gave the harmonic vibrations. That used x2c-TZVPPall on C and H, and the energies' basis on other atoms.", "energies": "Single points on those structures, each with a search for lower electronic states, in x2c-TZVPPall (quadruple zeta from K on) with added diffuse functions, and with no counterpoise correction. Open shells are unrestricted, and so is a singlet where that lowers it. Each species has the spin that is lowest in ωB97M-V, which is the main method. ωB97M(2) is a double hybrid.", "CCSD(T)": "On restricted Hartree–Fock orbitals, in x2c-TZVPPall, plus MP2's change on going to x2c-QZVPPall with added diffuse functions. Hf to Hg instead have cc-pwCVTZ-PP and cc-pwCVQZ-PP, with core potentials. The valence is correlated, with any shells just under it, and the rest is frozen. It isn't extrapolated to a complete basis.", "thermal_terms": "An ideal gas at 1 bar, of rigid rotors with PBE0-D3(BJ)'s unscaled harmonic vibrations. The entropy of modes under about 100 cm⁻¹ is damped by Grimme's formula. Only one conformer counts, so entropies and free energies of floppy molecules are rough. All the methods share these terms, and the spin–orbit shift.", "charges_and_bond_orders": "Intrinsic charges and spin populations come from the DFT code's own form of intrinsic atomic orbitals, and bond orders are Wiberg–Mayer indices in similar orbitals.", "spin_orbit_coupling": "Only degenerate radicals' first-order lowering is counted, from their PBE0 orbitals, or for a free atom from the DFT code's built-in PBE atom."}, "check_against_measurements": "This reaction counts as unchecked, as the check had too few cases like it. On 36 measured main-group bond enthalpies (nearly all to H, halogens or alkyls, and none of them to Ga or In), ωB97M-V is off by a mean of 10 kJ/mol (3.1%), and passes the marks that were set beforehand.", "check_of_the_search": "Of 139 random reactions that were searched again, with 2.5 times the effort and other random starts, 0 of 263 species and 2 of 32 saddles came out over 4 kJ/mol lower. The largest fall in a barrier was 41 kJ/mol (13%). The reaction enthalpies moved by a mean of 0.1 kJ/mol (0.04%). That leaves out 1 whose repeat hadn't ended.", "products_less_reactants": {"enthalpy_at_298_K_kJ_per_mol": {"ωB97M-V": 436.6, "PBE0-D3(BJ)": 422.9, "r²SCAN-D4": 410.7, "ωB97M(2)": 435.9, "CCSD(T)": 427.7}, "agreement": "The 5 values agree on its sign. They span 26 kJ/mol, or 6% of ωB97M-V's.", "its_parts_kJ_per_mol": {"ωB97M-V electronic energy": 451.2, "spin–orbit shift": -2.2, "PBE0-D3(BJ) zero-point energy": -15.5, "heating to 298 K": 3.2}, "PBE0-D3(BJ)_entropy_at_298_K_J_per_mol_K": 168, "ωB97M-V_Gibbs_energy_at_1_bar_kJ_per_mol": {"298 K": 386, "500 K": 352, "700 K": 318}, "D3(BJ)_dispersion's_part_of_PBE0's_value_kJ_per_mol": 9.8}, "the_broken_bond_in_PBE0-D3(BJ)": {"ligand": "SMe", "distances_Å": {"B–S": 1.776}, "bond_order": 1.34, "relaxed_force_constant_N_per_m": 355, "ligand's_intrinsic_charge_e": 0.13, "ligand's_Bader_charge_e": -0.53, "electronic_energy_to_part_the_unrelaxed_fragments_kJ_per_mol": 442, "their_relaxation_afterwards_kJ_per_mol": {"the rest": -4, "the ligand": -1}}, "ceilings_on_the_rate": {"method": "A rough ceiling, as no path was searched: the equilibrium constant, times the rate at which the two products would rejoin if every collision of hard spheres 5 Å across did so, and at most kT/h. A barrier to rejoining, a change of spin or the need to line up makes the real rate lower, perhaps by powers of ten. It's the forward rate alone, in the high-pressure limit, so a small molecule at a reactor's pressure can be far slower, and a surface far faster. The rates aren't checked against measurements, and an error of 10 kJ/mol changes one 8-fold at 300 °C. The methods share their entropies, whose error can be tenfold too, and isn't in the spread.", "200 °C": {"log10_of_the_rate_per_s": {"ωB97M-V": -29.5, "PBE0-D3(BJ)": -28.0, "r²SCAN-D4": -26.6, "ωB97M(2)": -29.4, "CCSD(T)": -28.5}, "spread_across_methods_in_powers_of_ten": 2.9, "in_ωB97M-V": {"set_by": "the products' parting", "ΔH_kJ_per_mol": 436, "log10_of_the_prefactor_of_exp(−ΔH/RT)_per_s": 18.6}}, "300 °C": {"log10_of_the_rate_per_s": {"ωB97M-V": -21.1, "PBE0-D3(BJ)": -19.9, "r²SCAN-D4": -18.7, "ωB97M(2)": -21.0, "CCSD(T)": -20.3}, "spread_across_methods_in_powers_of_ten": 2.4, "in_ωB97M-V": {"set_by": "the products' parting", "ΔH_kJ_per_mol": 435, "log10_of_the_prefactor_of_exp(−ΔH/RT)_per_s": 18.5}}, "400 °C": {"log10_of_the_rate_per_s": {"ωB97M-V": -15.2, "PBE0-D3(BJ)": -14.2, "r²SCAN-D4": -13.2, "ωB97M(2)": -15.2, "CCSD(T)": -14.5}, "spread_across_methods_in_powers_of_ten": 2.0, "in_ωB97M-V": {"set_by": "the products' parting", "ΔH_kJ_per_mol": 434, "log10_of_the_prefactor_of_exp(−ΔH/RT)_per_s": 18.5}}}, "species": [{"species": "BCl2(SMe)", "name": "dichloro(methanethiolato)borane", "formula": "CH3BCl2S", "spin": "singlet", "starts_relaxed": {"by the learned potential": 24, "by DFT, until clearly higher": 3}, "in_PBE0-D3(BJ)": {"bonds_to_the_centre": [{"ligand": "Cl", "count": 2, "distances_Å": {"B–Cl": 1.75}, "bond_order": 1.17, "relaxed_force_constant_N_per_m": 346, "ligand's_intrinsic_charge_e": -0.07}, {"ligand": "SMe", "count": 1, "distances_Å": {"B–S": 1.776}, "bond_order": 1.34, "relaxed_force_constant_N_per_m": 355, "ligand's_intrinsic_charge_e": 0.13}], "angles_degrees": {"Cl–B–Cl": [119], "Cl–B–S": [117, 123]}, "centre's_charge_e": {"intrinsic": 0.02, "Bader": 1.93}, "dipole_moment_D": 2.26, "highest_filled_level_eV": -7.77, "orbital_gap_eV": 6.55, "zero_point_energy_kJ_per_mol": 120.8, "entropy_at_298_K_J_per_mol_K": 346, "strongest_harmonic_infrared_bands_[cm⁻¹,km/mol]": [[941, 235], [982, 213], [1008, 94], [1466, 24], [3078, 9]], "atoms_Å": "B 0.000 0.000 0.000; Cl -1.272 -1.111 -0.461; Cl -0.398 1.672 0.334; C 2.653 0.771 0.595; S 1.649 -0.650 0.103; H 2.329 1.151 1.561; H 2.595 1.558 -0.153; H 3.677 0.411 0.669"}}, {"species": "BCl2", "name": "boron dichloride", "formula": "BCl2", "spin": "doublet", "⟨S²⟩_in_ωB97M-V": 0.752, "starts_relaxed": {"by the learned potential": 8, "by DFT, until clearly higher": 3}, "in_PBE0-D3(BJ)": {"bonds_to_the_centre": [{"ligand": "Cl", "count": 2, "distances_Å": {"B–Cl": 1.719}, "bond_order": 1.35, "relaxed_force_constant_N_per_m": 373, "ligand's_intrinsic_charge_e": -0.01}], "angles_degrees": {"Cl–B–Cl": [125]}, "centre's_charge_e": {"intrinsic": 0.02, "Bader": 1.42}, "centre's_intrinsic_spin_population": 0.88, "dipole_moment_D": 0.28, "highest_filled_level_eV": -6.45, "orbital_gap_eV": 4.4, "zero_point_energy_kJ_per_mol": 11.9, "entropy_at_298_K_J_per_mol_K": 270, "strongest_harmonic_infrared_bands_[cm⁻¹,km/mol]": [[282, 1], [703, 19], [1008, 388]], "atoms_Å": "B 0.000 0.000 0.000; Cl -1.614 -0.338 0.486; Cl 0.955 -0.980 -1.041"}}, {"species": "SMe", "name": "methanethiyl radical", "formula": "CH3S", "smiles": "C[S]", "spin": "doublet", "⟨S²⟩_in_ωB97M-V": 0.753}], "run_times": ["search over shapes, conformers and spins, with the learned potential OrbMol-v2, 3 runs (3 to 8 atoms): 9 to 22 s each on 4 vCPUs (AMD EPYC, Intel Xeon).", "PBE0-D3(BJ) relaxations and vibrations, in the DFT code, 3 runs (3 to 8 atoms): 32 to 198 s each on 4 vCPUs (AMD EPYC, Intel Xeon).", "single points in four functionals, with PBE0's charges and bond orders, in the DFT code, 3 runs (3 to 8 atoms): 13 to 55 s each on 4 vCPUs (AMD EPYC, Intel Xeon).", "CCSD(T) in a triple-zeta basis, and MP2 in a quadruple-zeta one, in the DFT code (8 atoms): 27 s on 8 vCPUs (AMD EPYC).", "CCSD(T) in a triple-zeta basis, and MP2 in a quadruple-zeta one, in the DFT code, 2 runs (3 to 5 atoms): 8 to 15 s each on 4 vCPUs (AMD EPYC).", "PBE0-D3(BJ) single points of the two unrelaxed fragments, in the DFT code (3 atoms): 8 s on 4 vCPUs (AMD EPYC)."]}